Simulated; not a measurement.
{"formula": "Sr2AgAs", "space_group": "Fm-3m", "property": "relaxed structure and formation energy", "method": {"name": "r²SCAN+rVV10", "program": "dft"}, "notes": ["A learned potential took the relaxation's first steps, and DFT finished it. No distortion of lower symmetry was looked for, except any that an order of spins or orbitals brings, so the crystal may be unstable against one.", "The hull is built from a list of measured and predicted phases of these elements, in the same method. Most of those were relaxed by a learned potential and then loosely by DFT, which in a few left the potential's cell as it was.", "In our tests the cohesive energies of 22 transition metals missed by 0.4 eV per atom on average, and a compound carries its elements' errors in proportion.", "The formation energy is relative to fcc Sr (ferromagnetic in r²SCAN+rVV10, unlike the real metal; the moments lower that metal by about 8 meV per Sr atom), fcc Ag and grey As.", "Our list of phases has no other structure of this formula, so none was compared."], "caution": "Some of these results are doubtful; see the notes after them.", "structure": {"cell": {"a": 7.607}, "sites": [["Sr", "8c", 0.25, 0.25, 0.25], ["Ag", "4a", 0, 0, 0], ["As", "4b", 0.5, 0.5, 0.5]], "relaxed_in": "r²SCAN+rVV10", "before_relaxation": {"source": "a calculated one from the Alexandria database", "space_group": "Fm-3m", "cell": {"a": 7.71}, "sites": [["Sr", "8c", 0.25, 0.25, 0.25], ["Ag", "4a", 0, 0, 0], ["As", "4b", 0.5, 0.5, 0.5]]}}, "values": {"formation_energy_eV_per_atom": -0.825, "energy_above_hull_meV_per_atom": 122, "cohesive_energy_eV_per_atom": 3.35, "band_gap_eV": 0.22, "gap_is_direct": false, "least_direct_gap_eV": 0.62, "density_g_per_cm3": 5.4, "volume_Å3_per_atom": 27.52, "magnetic_order": "none", "dimensions_of_bonding": 3, "is_polar": false, "nearest_neighbours_Å": {"Sr–Ag": 3.29, "Sr–As": 3.29}, "neighbours": {"Sr": "4 As at 3.29 Å and 4 Ag at 3.29 Å [SrAs₄ tetrahedron]", "Ag": "8 Sr at 3.29 Å [cube]", "As": "8 Sr at 3.29 Å [AsSr₈ cube]"}, "shortest_distances_of_other_pairs_Å": {"Sr–Sr": 3.8}, "lowest_mixture_of_other_formulas": [{"formula": "Sr3As2", "space_group": "Pnma", "share_of_atoms": 0.625, "formation_energy_eV_per_atom": -1.357, "structure_is_by_analogy": true}, {"formula": "SrAg2", "space_group": "Imma", "share_of_atoms": 0.375, "formation_energy_eV_per_atom": -0.263, "structure_is_from": "the Materials Project"}], "energy_above_that_mixture_meV_per_atom": 122}, "notes_on_the_results": {"notes": ["With a gap as narrow as this crystal's, r²SCAN+rVV10 can put the wrong valley lowest, as it does in Ge.", "Through its 4 As, Sr shares edges with 6 Sr, and corners with 16 Sr (Sr–As–Sr 109 to 180°). That count leaves out Ag.", "The relaxed crystal is itself among the listed phases, one built by analogy.", "No moments survive from a start with parallel spins.", "The band gap is indirect, from L to a point near k = (0.42, 0, 0). The least direct gap lies at L. Here k is in the reciprocal axes of the conventional cell.", "In r²SCAN+rVV10, a gap as narrow as this crystal's is often half the real one, or less."], "on_the_method": {"known_error": "On compounds with a large volume per atom in our tests, it missed measured formation enthalpies by 0.06 eV per atom and volumes by 1.7% on average. Its competing phases and elements may have used any of our builds. Put on one zero, their energies agreed within 0.13 meV per atom in nine of ten, but about one magnetic run in fifty ended in another state."}}, "run_times": {"relaxation_and_ground_state": ["The learned potential PET-MAD, first guess at the structure, which DFT may not use (4 atoms): 8 s on 4 vCPUs (Intel Xeon).", "r²SCAN+rVV10 single point, 3 runs (4 atoms): from 4 s (8×8×8 k-mesh) to 14 s (5×5×5 k-mesh, spin-polarised) on 4 vCPUs (Intel Xeon), summing to 24 s.", "r²SCAN+rVV10 relaxation (4 atoms, 6×6×6 k-mesh, 4 steps): 5 s on 4 vCPUs (Intel Xeon).", "r²SCAN+rVV10 single point with band energies, 5 runs (4 atoms, 6×6×6 k-mesh): from 4 s (bands at 38 k-points) to 8 s (bands at 26 k-points) on 4 vCPUs (Intel Xeon), summing to 29 s.", "Together these used 4.4 vCPU-minutes."]}}